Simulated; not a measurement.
{"formula": "FeSc2TiO6", "space_group": "P1", "property": "band gap and magnetic moments under pressure", "method": {"name": "r²SCAN+U (U = 2.5 eV on Fe and 1.4 eV on Ti), from cells of slightly less and more volume with the shape and atoms relaxed, at 0 K", "program": "dft", "known_error": "In our tests of r²SCAN on nine mostly stiff crystals without moments, the gap's dE/d ln V was on average 1.0 eV from the measured one and its dE/dP 7 meV per GPa, though a soft crystal's error per GPa can be many times that, and those tests say nothing of a magnet's slopes."}, "notes": ["The remaining notes are on the crystal's structure and ground state.", "In our tests on oxides, the gap in r²SCAN with a U missed measured ones by 0.5 eV on average, and was about as often too wide as too narrow.", "r²SCAN+U can choose the wrong magnetic order, or give one to a crystal that really has none."], "values": {"gap_slope_with_pressure_meV_per_GPa": -15.8, "gap_slope_with_log_volume_eV": 2.82, "least_direct_gap_slope_with_log_volume_eV": 2.68, "log_moment_slope_with_log_volume": 0.01, "hydrostatic_bulk_modulus_GPa": 179}, "structure": {"cell": {"a": 5.223, "b": 5.236, "c": 5.545, "alpha": 117.22, "beta": 90.99, "gamma": 119.59}, "sites": [["Fe", "1a", 0, 0, 0], ["Sc", "1a", 0.2163, 0.4323, 0.6403], ["Sc", "1a", 0.7182, 0.436, 0.14], ["Ti", "1a", 0.5098, 0.0167, 0.5169], ["O", "1a", 0.1431, 0.5616, 0.3366], ["O", "1a", 0.3226, 0.2151, 0.8153], ["O", "1a", 0.4086, 0.196, 0.3259], ["O", "1a", 0.6124, 0.9241, 0.8226], ["O", "1a", 0.7854, 0.9231, 0.3365], ["O", "1a", 0.8976, 0.4973, 0.8127]], "relaxed_in": "r²SCAN+U (U = 2.5 eV on Fe and 1.4 eV on Ti)", "starting_structure": "a calculated one from the Alexandria database"}, "ground_state": {"method": "r²SCAN+U", "program": "dft", "energy_above_hull_meV_per_atom": 24, "band_gap_eV": 2.05, "magnetic_order": "antiferromagnetic"}, "notes_on_the_results": {"notes": ["With 2% less and more volume (steps of 0.02 in ln V), and the shape and atoms relaxed, in the same magnetic order, the pressure changes by +3.73 and −3.43 GPa, which is a bulk modulus of 179 GPa. Each 1% of volume changes a by 0.23%, b by 0.27% and c by 0.43%, and the angles too.", "The r²SCAN+U gap changes by −55 meV when squeezed and by +58 meV when stretched, so dE/d ln V is 2.82 eV and dE/dP is −15.8 meV per GPa.", "The least direct gap changes by −52 meV when squeezed and by +55 meV when stretched, so its dE/d ln V is 2.68 eV and its dE/dP is −15.0 meV per GPa.", "The integral of the spin density's size, which is 0.40 μB per atom, changes by −0.03% when squeezed and by +0.02% when stretched, so d ln m/d ln V is 0.01."]}, "run_times": {"this_property": ["r²SCAN+U relaxation in a fixed cell, 9 runs (20 atoms, 168 k-points, spin-polarised): from 51 s (2 steps) to 3.6 min (6 steps) on 16 vCPUs (AMD EPYC), summing to 20 min.", "r²SCAN+U single point with band energies, 3 runs (20 atoms, 168 k-points, spin-polarised): from 46 s to 49 s (both of those: bands at 95 k-points) on 16 vCPUs (AMD EPYC), summing to 2.4 min.", "Together these used 5.9 vCPU-hours."]}}